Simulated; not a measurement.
{"formula": "Rb3NaV2O7", "space_group": "C2/m", "property": "relaxed structure and formation energy", "method": {"name": "r²SCAN", "program": "dft", "known_error": "On oxides and halides in our tests, it missed measured formation enthalpies by 0.07 eV per atom and volumes by 1% on average. Its competing phases and elements may have used any of our builds. Put on one zero, their energies agreed within 0.13 meV per atom in nine of ten, but about one magnetic run in fifty ended in another state."}, "notes": ["A learned potential took the relaxation's first steps, and DFT finished it. No distortion of lower symmetry was looked for, except any that an order of spins or orbitals brings, so the crystal may be unstable against one.", "The hull is built from a list of measured and predicted phases of these elements, in the same method. Most of those were relaxed by a learned potential and then loosely by DFT, which in a few left the potential's cell as it was.", "In our tests the cohesive energies of 22 transition metals missed by 0.4 eV per atom on average, and a compound carries its elements' errors in proportion.", "A label such as Rb1 counts that element's sites, in the structure's order.", "The formation energy is relative to bcc Rb, bcc Na, bcc V and O₂ molecules.", "Our list of phases has no other structure of this formula, so none was compared.", "In a chromate or an alkali metal's vanadate, the gap in r²SCAN can be too wide, as four were by 15 to 23% in our tests."], "structure": {"cell": {"a": 10.558, "b": 6.048, "c": 7.227, "beta": 100.07}, "sites": [["Rb", "2a", 0, 0, 0], ["Rb", "4i", 0.318, 0, 0.2938], ["Na", "2c", 0, 0, 0.5], ["V", "4i", 0.378, 0, 0.7872], ["O", "2b", 0, 0.5, 0], ["O", "4i", 0.2284, 0, 0.8362], ["O", "8j", 0.0972, 0.2717, 0.3353]], "relaxed_in": "r²SCAN", "before_relaxation": {"source": "a calculated one, made by putting other elements into a structure from the Materials Project or the Crystallography Open Database and relaxing it with the learned potential PET-OMat", "space_group": "C2/m", "cell": {"a": 10.735, "b": 6.138, "c": 7.433, "beta": 99.6}, "sites": [["Rb", "2a", 0, 0, 0], ["Rb", "4i", 0.3173, 0, 0.3017], ["Na", "2c", 0, 0, 0.5], ["V", "4i", 0.3794, 0, 0.7894], ["O", "2b", 0, 0.5, 0], ["O", "4i", 0.2285, 0, 0.8348], ["O", "8j", 0.0951, 0.2707, 0.3328]]}}, "values": {"formation_energy_eV_per_atom": -2.459, "energy_above_hull_meV_per_atom": 0, "cohesive_energy_eV_per_atom": 4.96, "band_gap_eV": 3.85, "gap_is_direct": false, "least_direct_gap_eV": 3.93, "density_g_per_cm3": 3.6, "volume_Å3_per_atom": 17.48, "magnetic_order": "none", "dimensions_of_bonding": 3, "is_polar": false, "nearest_neighbours_Å": {"V–O": 1.68, "Na–O": 2.37, "Rb–O": 2.87}, "neighbours": {"Rb1": "8 O (2 at 2.87, 4 at 2.96 and 2 at 3.02 Å) [RbO₈ hexagonal bipyramid]", "Rb2": "10 O at 2.91 to 3.28 Å", "Na": "6 O (4 at 2.37 and 2 at 3.11 Å) [NaO₆ octahedron, uneven bonds]", "V": "4 O (1 at 1.68, 2 at 1.69 and 1 at 1.83 Å) [VO₄ tetrahedron]", "O1": "2 V at 1.83 Å (180° apart) and 4 Rb (2 at 3.02 and 2 at 3.10 Å)", "O2": "1 V at 1.68 Å, 4 Rb (1 at 2.87, 2 at 3.18 and 1 at 3.28 Å) and 1 Na at 3.11 Å", "O3": "1 V at 1.69 Å, 1 Na at 2.37 Å and 4 Rb at 2.91 to 3.22 Å"}, "shortest_distances_of_other_pairs_Å": {"Rb–V": 3.36, "Rb–Na": 3.61, "Rb–Rb": 3.65, "V–V": 3.65}, "lowest_mixture_of_other_formulas": [{"formula": "Rb5V3O10", "space_group": "P4_12_12", "share_of_atoms": 0.692, "formation_energy_eV_per_atom": -2.49, "structure_is_from": "the Materials Project"}, {"formula": "Na3VO4", "space_group": "Pmn2_1", "share_of_atoms": 0.154, "formation_energy_eV_per_atom": -2.343, "structure_is_from": "the Materials Project"}, {"formula": "Rb2NaVO4", "space_group": "P2_1/m", "share_of_atoms": 0.154, "formation_energy_eV_per_atom": -2.376, "structure_is_by_analogy": true}], "energy_above_that_mixture_meV_per_atom": -9}, "notes_on_the_results": {"notes": ["Through its 6 O, Na shares corners with 6 V. Through its 4 O, V shares corners with 3 Na and 1 V (V–O–V 180°). That count leaves out Rb.", "The relaxed crystal is itself among the listed phases, one from our own calculations.", "No moments survive from a start with parallel spins.", "The band gap is indirect, from the zone-boundary point k = (0, 0, 0.5) to the zone-boundary point k = (1, 0, 0). The least direct gap lies at the zone-boundary point k = (0, 0, 0.5). Here k is in the reciprocal axes of the conventional cell."]}, "run_times": {"relaxation_and_ground_state": ["r²SCAN single point, 2 runs (13 atoms): 14 s (48 k-points, spin-polarised) and 22 s (180 k-points) on 4 vCPUs (Intel Xeon).", "r²SCAN relaxation (13 atoms, 48 k-points, 6 steps): 10 s on 16 vCPUs (Intel Xeon).", "r²SCAN single point with band energies (13 atoms, 48 k-points, bands at 106 k-points): 8 s on 16 vCPUs (Intel Xeon).", "r²SCAN single point with band energies, 2 runs (13 atoms, 48 k-points): 11 s (bands at 22 k-points) and 14 s (bands at 33 k-points) on 4 vCPUs (Intel Xeon).", "Together these used 8.9 vCPU-minutes."]}}